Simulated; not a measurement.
{"formula": "AgAuGa2Te4", "space_group": "I-4", "property": "infrared spectrum", "method": {"name": "r²SCAN+rVV10, from the harmonic vibrations at Γ and the Born charges, with the response to a field in r²SCAN", "program": "dft", "known_error": "In our tests of r²SCAN on 200 measured infrared and Raman lines of 41 crystals, half of the frequencies were within 1.6% and nine in ten within 7%, soft ones worst, but no intensity was compared with a measurement."}, "notes": ["By symmetry, the optical modes are 3A, seen in Raman spectra alone; and 6B + 6E, seen in both Raman and infrared spectra.", "Only a few kinds of bond are examined in naming a mode's motion, so it may also stretch others.", "The lines are at their harmonic, transverse frequencies. Stability away from Γ wasn't calculated. Intensities are areas, averaged over directions and for a mole of the formula as it's written. A relative one has the largest as 100, and is null where symmetry forbids the line. Brackets give the direction of the field that is absorbed. Only the main shares of the kinetic energy are given.", "The remaining notes are on the crystal's structure and ground state.", "The ground state's two gaps alone don't show whether spin–orbit coupling has inverted the bands.", "r²SCAN+rVV10 puts Cu's and Ag's filled d levels too high, so such a compound's gap is typically 0.6 to 1.1 eV too narrow, and can close.", "With spin–orbit coupling a gap in r²SCAN+rVV10 is usually too narrow, unless the bands are inverted, so it needn't be nearer the real one than the gap without."], "caution": "Some of these results are doubtful; see the notes after them.", "values": {"infrared_active_lines": 12, "strongest_line_cm-1": null}, "structure": {"cell": {"a": 6.271, "c": 12.132}, "sites": [["Ag", "2a", 0, 0, 0], ["Au", "2c", 0, 0.5, 0.25], ["Ga", "2b", 0, 0, 0.5], ["Ga", "2d", 0, 0.5, 0.75], ["Te", "8g", 0.2358, 0.2479, 0.6259]], "relaxed_in": "r²SCAN+rVV10", "starting_structure": "a calculated one from the Open Quantum Materials Database"}, "ground_state": {"method": "r²SCAN+rVV10", "program": "dft", "energy_above_hull_meV_per_atom": 21, "magnetic_order": "none"}, "notes_on_the_results": {"notes": ["In r²SCAN+rVV10 the least direct gap is only 0.29 eV, under our limit of 0.3 eV, below which the response to a field may not be converged. So the spectrum's numbers are only as calculated, and none but the number of lines counts as a value.", "The Born charges, as means over directions and each element's atoms, are 1.13 for Ag, 1.58 for Au, 2.62 for Ga and −1.99 for Te. A line's dipole needn't follow from the mean Born charges, since their principal values run from −2.85 to −1.39 for Te.", "The highest longitudinal wave lies at 213 cm⁻¹.", "Spin–orbit coupling more than halves the gap in r²SCAN+rVV10, so these values, which leave it out, may be far off."]}, "run_times": {"this_property": ["r²SCAN+rVV10 finite-difference Γ-point phonons with their ground state (8 atoms, 144 k-points): 57 s on 16 vCPUs (AMD EPYC).", "r²SCAN DFPT permittivity and Born charges with their ground state (8 atoms, 144 k-points, further k-points of its own for the field's response): 2.1 min on 16 vCPUs (AMD EPYC).", "Together these used 48 vCPU-minutes."]}}